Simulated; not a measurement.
{"material": "Pt(001) on BN(0001) (layered boron nitride structure)", "family": "metal films on covalent crystals", "design": {"metal": "Pt(001)", "substrate": "hBN(0001)"}, "interface": "Pt(001) on BN(0001) (layered boron nitride structure)", "metal_structure": "fcc", "model": "A clean film on a clean face, at 0 K. It is strained to a common cell with at least six of its atoms to a layer, and never to a smaller one or a multiple of that, even where the two lattices match, so it usually meets the face at many different sites. The work of adhesion is the work to part them, or twice the metal's surface energy if that is less. The contact angle follows from it by the Young–Dupré equation.", "method": "r²SCAN+rVV10 with PAW at 450 eV, in the DFT code. The learned potential PET-MAD searched for the face's reconstruction and the film's placing, and DFT relaxed the lowest that it found, with the ceramic's lower half held and the film's outer layers rigid. There is no dipole correction. Each material's crystal and surface energy, and an insulator's band edges, were calculated once beforehand, and aren't among this design's timed runs.", "check_against_measurements": {"summary": "This method failed its check. The work of adhesion was compared with published wetting, mostly read at second hand. Nearly all is of liquid drops, whose works were divided by 0.78, the median ratio of the liquids' measured tensions to the calculated surface energies. On 27 pairs, changes were 0.65 J/m² off, where 0.45 was allowed and predicting none gives 0.61, and the values were 0.7 J/m² too high on average, perhaps because the measured faces were oxidised. Changes of metal on one crystal were 0.44 off, against 0.70, and changes of crystal 0.92, against 0.36. The angle was not scored, and the height and the barrier are unchecked. Only six of the listed crystals were compared, and no film of Sb, Bi or a compound.", "properties": {}}, "work_of_adhesion_J_per_m2": 0.58, "work_to_part_J_per_m2": 0.58, "work_to_part_before_sides_relax_J_per_m2": 0.59, "work_to_part_by_PET_MAD_J_per_m2": 0.13, "given_back_as_sides_relax_J_per_m2": {"film": 0.0, "ceramic": 0.01}, "contact_angle_degrees": 140, "metal_surface_energy_J_per_m2": 2.5, "ceramic_surface_energy_mean_of_both_faces_J_per_m2": 0.2, "first_layer_above_highest_ceramic_atom_angstrom": 3.13, "first_layer_to_nearest_ceramic_atom": {"Pt–B": {"least_angstrom": 3.21, "mean_angstrom": 3.32, "film_atoms": 9, "film_atoms_near_the_least": 9, "near_means_within_angstrom": 0.35}, "Pt–N": {"least_angstrom": 3.13, "mean_angstrom": 3.32, "film_atoms": 9, "film_atoms_near_the_least": 9, "near_means_within_angstrom": 0.35}}, "in_the_top_angstrom_of_a_cell_of_the_bare_face": "1 N and 1 B", "area_angstrom2": 70.4, "film_principal_strains": [0.0673, -0.049], "angle_as_laid_between_film_shortest_in_plane_bond_and_face_shortest_repeat_degrees": 4.7, "k_mesh": [4, 3, 1], "electron_barrier_with_HSE06_edges_eV": 4.03, "ceramic_HSE06_gap_on_its_mesh_eV": 5.73, "barrier_range_over_the_middle_atoms_eV": 0.11, "barrier_definition": "The bulk's HSE06 conduction edge, lined up on the electrostatic potential at the slab's middle atoms, less the slab's r²SCAN+rVV10 Fermi level. The range is the span of those atoms' line-ups. That span is between single sites of a thin, relaxed slab, and isn't the mean's error. In 173 test designs the innermost atoms alone moved the mean by at most about 0.25 eV.", "bulk_HSE06_and_r2SCAN_edges_seconds_on_16_CPUs": 17, "structure_relaxed_by_PET_MAD": {"cell_angstrom": [[-1.25, 6.497, 0.0], [-10.002, -4.331, 0.0], [0.0, 0.0, 30.882]], "elements": ["B", "B", "B", "B", "B", "B", "B", "B", "B", "B", "B", "B", "B", "N", "N", "N", "N", "N", "N", "N", "N", "N", "N", "N", "N", "N", "B", "B", "B", "B", "B", "B", "B", "B", "B", "B", "B", "B", "B", "N", "N", "N", "N", "N", "N", "N", "N", "N", "N", "N", "N", "N", "B", "B", "B", "B", "B", "B", "B", "B", "B", "B", "B", "B", "B", "N", "N", "N", "N", "N", "N", "N", "N", "N", "N", "N", "N", "N", "B", "B", "B", "B", "B", "B", "B", "B", "B", "B", "B", "B", "B", "N", "N", "N", "N", "N", "N", "N", "N", "N", "N", "N", "N", "N", "Pt", "Pt", "Pt", "Pt", "Pt", "Pt", "Pt", "Pt", "Pt", "Pt", "Pt", "Pt", "Pt", "Pt", "Pt", "Pt", "Pt", "Pt", "Pt", "Pt", "Pt", "Pt", "Pt", "Pt", "Pt", "Pt", "Pt", "Pt", "Pt", "Pt", "Pt", "Pt", "Pt", "Pt", "Pt", "Pt"], "positions_angstrom": [[-7.491, -1.439, 5.502], [-8.742, 0.726, 5.502], [-4.991, -1.439, 5.502], [-6.241, 0.726, 5.502], [-7.491, 2.892, 5.502], [-3.741, 0.726, 5.502], [-4.991, 2.892, 5.502], [-1.24, 0.726, 5.502], [-2.49, 2.892, 5.502], [-3.741, 5.057, 5.502], [-8.742, -3.605, 5.502], [-9.992, -1.439, 5.502], [-1.24, 5.057, 5.502], [-8.742, -0.718, 5.5], [-9.992, 1.448, 5.5], [-6.241, -0.718, 5.5], [-7.491, 1.448, 5.5], [-7.491, -2.883, 5.5], [-4.991, 1.448, 5.5], [-6.241, 3.614, 5.5], [-2.49, 1.448, 5.5], [-3.741, 3.614, 5.5], [-3.741, -0.718, 5.5], [-9.992, -2.883, 5.5], [-1.24, 3.614, 5.5], [-2.49, 5.779, 5.5], [-8.752, -0.722, 8.813], [-10.002, 1.444, 8.813], [-6.251, -0.722, 8.813], [-7.502, 1.444, 8.813], [-7.502, -2.887, 8.813], [-5.001, 1.444, 8.813], [-6.251, 3.609, 8.813], [-2.5, 1.444, 8.813], [-3.751, 3.609, 8.813], [-3.751, -0.722, 8.813], [-10.002, -2.887, 8.813], [-1.25, 3.609, 8.813], [-2.5, 5.775, 8.813], [-7.502, -1.444, 8.813], [-8.752, 0.722, 8.813], [-5.001, -1.444, 8.813], [-6.251, 0.722, 8.813], [-7.502, 2.887, 8.813], [-3.751, 0.722, 8.813], [-5.001, 2.887, 8.813], [-1.25, 0.722, 8.813], [-2.5, 2.887, 8.813], [-3.751, 5.053, 8.813], [-8.752, -3.609, 8.813], [-10.002, -1.444, 8.813], [-1.25, 5.053, 8.813], [-7.514, -1.437, 12.396], [-8.764, 0.728, 12.406], [-5.013, -1.437, 12.392], [-6.263, 0.728, 12.39], [-7.514, 2.894, 12.392], [-3.763, 0.728, 12.404], [-5.013, 2.894, 12.397], [-1.262, 0.728, 12.423], [-2.512, 2.894, 12.418], [-3.763, 5.059, 12.414], [-8.764, -3.603, 12.414], [-10.014, -1.437, 12.418], [-1.262, 5.059, 12.423], [-8.764, -0.715, 12.402], [-10.014, 1.45, 12.414], [-6.264, -0.715, 12.386], [-7.514, 1.45, 12.39], [-7.514, -2.881, 12.394], [-5.013, 1.45, 12.391], [-6.264, 3.616, 12.388], [-2.513, 1.45, 12.416], [-3.763, 3.616, 12.411], [-3.763, -0.715, 12.402], [-10.014, -2.881, 12.419], [-1.263, 3.616, 12.419], [-2.513, 5.781, 12.422], [-8.762, -0.716, 16.099], [-10.011, 1.45, 16.093], [-6.261, -0.718, 16.102], [-7.512, 1.448, 16.1], [-7.512, -2.882, 16.102], [-5.01, 1.448, 16.096], [-6.261, 3.613, 16.098], [-2.509, 1.448, 16.085], [-3.76, 3.614, 16.08], [-3.759, -0.717, 16.088], [-10.011, -2.881, 16.093], [-1.259, 3.615, 16.089], [-2.51, 5.78, 16.086], [-7.511, -1.439, 16.092], [-8.761, 0.728, 16.081], [-5.01, -1.439, 16.084], [-6.261, 0.726, 16.089], [-7.511, 2.892, 16.092], [-3.759, 0.726, 16.08], [-5.01, 2.892, 16.079], [-1.26, 0.727, 16.076], [-2.51, 2.892, 16.069], [-3.76, 5.057, 16.069], [-8.761, -3.603, 16.082], [-10.012, -1.437, 16.084], [-1.26, 5.059, 16.079], [-11.591, 3.552, 19.575], [-9.918, 1.141, 19.574], [-9.51, 5.239, 19.569], [-13.678, 1.874, 19.58], [-12.007, -0.535, 19.578], [-15.753, 0.182, 19.578], [-15.34, 4.276, 19.58], [-17.842, -1.497, 19.575], [-17.419, 2.586, 19.575], [-11.378, 5.595, 21.474], [-9.712, 3.19, 21.472], [-8.044, 0.785, 21.473], [-13.463, 3.913, 21.476], [-11.795, 1.505, 21.472], [-15.55, 2.23, 21.478], [-13.881, -0.177, 21.477], [-17.634, 0.546, 21.473], [-15.967, -1.86, 21.474], [-11.586, 3.554, 23.419], [-9.919, 1.148, 23.419], [-9.503, 5.239, 23.419], [-13.67, 1.87, 23.419], [-12.003, -0.536, 23.419], [-15.754, 0.186, 23.419], [-15.337, 4.276, 23.419], [-17.838, -1.498, 23.419], [-17.421, 2.592, 23.419], [-11.378, 5.6, 25.382], [-9.711, 3.194, 25.382], [-8.044, 0.787, 25.382], [-13.462, 3.915, 25.382], [-11.795, 1.509, 25.382], [-15.546, 2.231, 25.382], [-13.878, -0.175, 25.382], [-17.629, 0.547, 25.382], [-15.962, -1.859, 25.382]]}, "structure_relaxed_by_DFT": {"cell_angstrom": [[-1.25, 6.497, 0.0], [-10.002, -4.331, 0.0], [0.0, 0.0, 30.882]], "elements": ["B", "B", "B", "B", "B", "B", "B", "B", "B", "B", "B", "B", "B", "N", "N", "N", "N", "N", "N", "N", "N", "N", "N", "N", "N", "N", "B", "B", "B", "B", "B", "B", "B", "B", "B", "B", "B", "B", "B", "N", "N", "N", "N", "N", "N", "N", "N", "N", "N", "N", "N", "N", "B", "B", "B", "B", "B", "B", "B", "B", "B", "B", "B", "B", "B", "N", "N", "N", "N", "N", "N", "N", "N", "N", "N", "N", "N", "N", "B", "B", "B", "B", "B", "B", "B", "B", "B", "B", "B", "B", "B", "N", "N", "N", "N", "N", "N", "N", "N", "N", "N", "N", "N", "N", "Pt", "Pt", "Pt", "Pt", "Pt", "Pt", "Pt", "Pt", "Pt", "Pt", "Pt", "Pt", "Pt", "Pt", "Pt", "Pt", "Pt", "Pt", "Pt", "Pt", "Pt", "Pt", "Pt", "Pt", "Pt", "Pt", "Pt", "Pt", "Pt", "Pt", "Pt", "Pt", "Pt", "Pt", "Pt", "Pt"], "positions_angstrom": [[-7.491, -1.439, 5.502], [-8.742, 0.726, 5.502], [-4.991, -1.439, 5.502], [-6.241, 0.726, 5.502], [-7.491, 2.892, 5.502], [-3.741, 0.726, 5.502], [-4.991, 2.892, 5.502], [-1.24, 0.726, 5.502], [-2.49, 2.892, 5.502], [-3.741, 5.057, 5.502], [-8.742, -3.605, 5.502], [-9.992, -1.439, 5.502], [-1.24, 5.057, 5.502], [-8.742, -0.718, 5.5], [-9.992, 1.448, 5.5], [-6.241, -0.718, 5.5], [-7.491, 1.448, 5.5], [-7.491, -2.883, 5.5], [-4.991, 1.448, 5.5], [-6.241, 3.614, 5.5], [-2.49, 1.448, 5.5], [-3.741, 3.614, 5.5], [-3.741, -0.718, 5.5], [-9.992, -2.883, 5.5], [-1.24, 3.614, 5.5], [-2.49, 5.779, 5.5], [-8.752, -0.722, 8.813], [-10.002, 1.444, 8.813], [-6.251, -0.722, 8.813], [-7.502, 1.444, 8.813], [-7.502, -2.887, 8.813], [-5.001, 1.444, 8.813], [-6.251, 3.609, 8.813], [-2.5, 1.444, 8.813], [-3.751, 3.609, 8.813], [-3.751, -0.722, 8.813], [-10.002, -2.887, 8.813], [-1.25, 3.609, 8.813], [-2.5, 5.775, 8.813], [-7.502, -1.444, 8.813], [-8.752, 0.722, 8.813], [-5.001, -1.444, 8.813], [-6.251, 0.722, 8.813], [-7.502, 2.887, 8.813], [-3.751, 0.722, 8.813], [-5.001, 2.887, 8.813], [-1.25, 0.722, 8.813], [-2.5, 2.887, 8.813], [-3.751, 5.053, 8.813], [-8.752, -3.609, 8.813], [-10.002, -1.444, 8.813], [-1.25, 5.053, 8.813], [-7.509, -1.443, 12.205], [-8.759, 0.723, 12.2], [-5.008, -1.443, 12.204], [-6.259, 0.723, 12.207], [-7.509, 2.888, 12.207], [-3.758, 0.723, 12.192], [-5.008, 2.888, 12.198], [-1.258, 0.723, 12.182], [-2.508, 2.888, 12.182], [-3.758, 5.054, 12.187], [-8.759, -3.608, 12.194], [-10.009, -1.443, 12.188], [-1.258, 5.054, 12.183], [-8.759, -0.721, 12.199], [-10.009, 1.445, 12.192], [-6.259, -0.721, 12.21], [-7.509, 1.445, 12.21], [-7.509, -2.886, 12.205], [-5.009, 1.445, 12.202], [-6.259, 3.61, 12.208], [-2.508, 1.445, 12.183], [-3.758, 3.61, 12.188], [-3.758, -0.721, 12.195], [-10.009, -2.886, 12.186], [-1.258, 3.61, 12.182], [-2.508, 5.776, 12.181], [-8.774, -0.735, 15.562], [-10.023, 1.432, 15.542], [-6.271, -0.738, 15.604], [-7.524, 1.428, 15.601], [-7.525, -2.902, 15.584], [-5.017, 1.43, 15.574], [-6.268, 3.594, 15.594], [-2.52, 1.431, 15.512], [-3.769, 3.596, 15.523], [-3.768, -0.735, 15.546], [-10.022, -2.899, 15.527], [-1.27, 3.597, 15.515], [-2.52, 5.762, 15.509], [-7.522, -1.457, 15.584], [-8.772, 0.709, 15.555], [-5.02, -1.458, 15.58], [-6.27, 0.708, 15.608], [-7.522, 2.873, 15.61], [-3.77, 0.708, 15.525], [-5.02, 2.874, 15.55], [-1.27, 0.709, 15.501], [-2.52, 2.874, 15.5], [-3.77, 5.039, 15.507], [-8.772, -3.622, 15.532], [-10.022, -1.456, 15.516], [-1.27, 5.04, 15.506], [-11.571, 3.557, 18.741], [-9.912, 1.16, 18.735], [-9.507, 5.264, 18.731], [-13.669, 1.892, 18.748], [-11.992, -0.526, 18.746], [-15.739, 0.194, 18.735], [-15.332, 4.294, 18.743], [-17.84, -1.473, 18.726], [-17.405, 2.598, 18.727], [-11.366, 5.61, 20.634], [-9.698, 3.205, 20.632], [-8.033, 0.802, 20.627], [-13.454, 3.929, 20.633], [-11.784, 1.52, 20.632], [-15.544, 2.249, 20.635], [-13.874, -0.159, 20.634], [-17.624, 0.563, 20.629], [-15.961, -1.842, 20.63], [-11.578, 3.569, 22.539], [-9.912, 1.163, 22.539], [-9.495, 5.254, 22.539], [-13.662, 1.885, 22.539], [-11.995, -0.521, 22.539], [-15.746, 0.201, 22.539], [-15.329, 4.291, 22.539], [-17.83, -1.484, 22.539], [-17.413, 2.607, 22.539], [-11.37, 5.615, 24.502], [-9.703, 3.208, 24.502], [-8.036, 0.802, 24.502], [-13.454, 3.93, 24.502], [-11.787, 1.524, 24.502], [-15.538, 2.246, 24.502], [-13.871, -0.16, 24.502], [-17.621, 0.562, 24.502], [-15.954, -1.844, 24.502]]}, "notes_on_the_results": {"warnings": ["The ceramic's top, from which the height is taken, is at its highest N, and 0.22 Å above the bare face's. Of the atoms in its outer 1 Å, 13 of 13 N have risen by 0.11 to 0.22 Å and 13 of 13 B have risen by 0.12 to 0.22 Å.", "The ceramic itself would cleave for less than the work of adhesion, at 0.40 J/m²."]}, "run_times": ["search of a film's placings with PET-MAD (140 atoms): 104 s on 16 vCPUs (Intel Xeon).", "r²SCAN+rVV10 relaxation of a slab, 5 runs (36 to 140 atoms): 45 to 840 s each on 16 vCPUs (AMD EPYC, Intel Xeon).", "r²SCAN+rVV10 levels of a slab (140 atoms): 106 s on 16 vCPUs (Intel Xeon)."]}